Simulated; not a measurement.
{"formula": "KAmSe4", "space_group": "P4/nbm", "property": "relaxed structure and formation energy", "method": {"name": "r²SCAN+rVV10", "program": "dft", "known_error": "On compounds of Pa to Cm in our tests, with or without rVV10, it missed over 50 measured formation enthalpies by 0.07 to 0.08 eV per atom and 147 volumes by 2.2% on average."}, "notes": ["DFT took every step of the relaxation. No distortion of lower symmetry was looked for, except any that an order of spins or orbitals brings, so the crystal may be unstable against one.", "The values with spin–orbit coupling rest on a further run, with no atom moved and the spins started along c. All the others leave it out. With Pa to Cm we haven't tested the coupling's effect on the formation energy against measurement, and it can differ much between functionals and between programs.", "The hull is built from a list of measured and predicted phases of these elements, in the same method. Most of those were relaxed by a learned potential and then loosely by DFT, which in a few left the potential's cell as it was.", "In our tests the cohesive energies of Th to Cm missed by up to 1 eV per atom.", "The density takes Am's mass number as 243.", "The states at the Fermi level are averaged over about 0.1 eV.", "Our list of phases has no other structure of this formula, so none was compared.", "Nearly all the compounds of Am from which the hull is built are copies of like elements' compounds, so a missing competing phase is likelier than usual.", "A partly filled 5f shell has several states in r²SCAN, and a calculation can end in one that is up to 0.1 eV per atom above the lowest, with another gap and another ranking of the magnetic orders. In our tests against measurement, r²SCAN bound trivalent americium too weakly, by about 0.8 eV for each Am atom, and tetravalent by 0.4. So it can make americium divalent where it really isn't.", "The moments on americium are the spins alone, without the orbital moment. In trivalent americium, the usual kind, the orbital moment cancels the spin, so americium may really have no moment.", "Americium has no stable isotope, so this crystal is radioactive.", "r²SCAN puts the filled 5f levels of americium too high and the empty ones too low, which can close a gap, and then makes its magnetic order unreliable.", "r²SCAN+rVV10 can give a metal moments that are too large, or that the real one lacks, and can choose the wrong order."], "caution": "Some of these results are doubtful; see the notes after them.", "structure": {"origin_choice": 2, "cell": {"a": 6.253, "c": 8.326}, "sites": [["K", "2a", 0.25, 0.25, 0], ["Am", "2b", 0.25, 0.25, 0.5], ["Se", "8m", 0.1149, 0.8851, 0.2832]], "relaxed_in": "r²SCAN+rVV10", "before_relaxation": {"source": "a calculated one, made by putting other elements into a structure from the Materials Project or the Crystallography Open Database, with its cell estimated from like compounds, by learned potentials and a fit to DFT's volumes", "space_group": "P4/nbm", "origin_choice": 2, "cell": {"a": 6.275, "c": 8.546}, "sites": [["K", "2a", 0.25, 0.25, 0], ["Am", "2b", 0.25, 0.25, 0.5], ["Se", "8m", 0.1157, 0.8843, 0.2832]]}}, "values": {"formation_energy_eV_per_atom": -1.209, "energy_above_hull_meV_per_atom": 0, "cohesive_energy_eV_per_atom": 3.6, "band_gap_eV": 0.0, "states_at_fermi_level_per_eV_per_atom": 0.32, "unenhanced_sommerfeld_coefficient_mJ_per_K2_per_mol_of_atoms": 0.77, "density_g_per_cm3": 6.1, "volume_Å3_per_atom": 27.13, "magnetic_order": "ferromagnetic", "kind_of_order_is_decided_in_this_method": false, "net_moment_μB_per_formula_unit": 6.07, "formation_energy_with_spin_orbit_eV_per_atom": -1.222, "band_gap_with_spin_orbit_eV": 0.0, "states_at_fermi_level_with_spin_orbit_per_eV_per_atom": 0.58, "dimensions_of_bonding": 3, "is_polar": false, "nearest_neighbours_Å": {"Se–Se": 2.39, "Am–Se": 3.03, "K–Se": 3.39}, "neighbours": {"K": "8 Se at 3.39 Å", "Am": "8 Se at 3.03 Å [AmSe₈ square antiprism]", "Se": "1 Se at 2.39 Å, 2 Am at 3.03 Å and 2 K at 3.39 Å"}, "lowest_mixture_of_other_formulas": [{"formula": "K2Se5", "space_group": "C2/m", "share_of_atoms": 0.467, "formation_energy_eV_per_atom": -0.697, "structure_is_from": "Alexandria"}, {"formula": "AmSe2", "space_group": "P2_1/c", "share_of_atoms": 0.4, "formation_energy_eV_per_atom": -1.591, "structure_is_by_analogy": true}, {"formula": "KAmSe2", "space_group": "R-3m", "share_of_atoms": 0.133, "formation_energy_eV_per_atom": -1.777, "structure_is_by_analogy": true}], "energy_above_that_mixture_meV_per_atom": -10}, "notes_on_the_results": {"notes": ["Through its 8 Se, Am shares edges with 4 Am. That count leaves out K.", "The formation energy is relative to bcc K, double hcp Am (antiferromagnetic in r²SCAN+rVV10, unlike the real metal) and trigonal Se.", "The relaxed crystal is itself among the listed phases, one built by analogy with a form of KCeSe₄.", "The magnetic order is undecided, since the lowest states are too close to rank with confidence.", "Spin–orbit coupling's change in the states at the Fermi level is so large that it may come from a sharp peak in the density of states, and is then unreliable."]}, "run_times": {"relaxation_and_ground_state": ["r²SCAN+rVV10 single point, 9 runs (12 atoms, spin-polarised): from 48 s (36 k-points, light settings) to 2.4 min (36 k-points) on 4 vCPUs (Intel Xeon), summing to 15 min.", "r²SCAN+rVV10 single point, 10 runs (spin-polarised): from 22 s (12 atoms, 128 k-points, light settings) to 5.7 min (48 atoms, 24 k-points, light settings) on 16 vCPUs, summing to 18 min.", "r²SCAN+rVV10 relaxation, 3 runs (12 atoms, spin-polarised): from 2.4 min (108 k-points, 7 steps) to 3.5 min (108 k-points, 8 steps) on 16 vCPUs (Intel Xeon), summing to 8.9 min.", "r²SCAN+rVV10 single point with band energies, 2 runs (12 atoms, 256 k-points, spin-polarised): 63 s (bands at 17 k-points) and 2.2 min (bands at 88 k-points) on 16 vCPUs (Intel Xeon).", "r²SCAN+rVV10 single point with density of states (12 atoms, 64 k-points, 512-point k-mesh for the density of states, spin-polarised): 37 s on 16 vCPUs (Intel Xeon).", "r²SCAN+rVV10+SOC single point with density of states (12 atoms, 64 k-points, 512-point k-mesh for the density of states): 8.3 min on 16 vCPUs (Intel Xeon).", "Together these used 11 vCPU-hours."]}}